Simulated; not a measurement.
{"formula": "Sc8CoAg2", "space_group": "Cm", "property": "electric field gradients and quadrupole couplings", "method": {"name": "r²SCAN", "program": "dft", "known_error": "In our tests on 74 crystals, none a known magnet or with a U, 83 quadrupole couplings lay typically 10% from the measured ones, but small ones can be far off, and in four salts with nearly degenerate d orbitals Fe's Mössbauer splittings were mostly 1.6 to 3 times too large."}, "notes": ["The gradients are for atoms at rest. Vzz is the tensor's principal value of largest size. A coupling is the size of eQVzz/h, for the isotope's tabulated quadrupole moment Q (Stone, IAEA, INDC(NDS)-0833, 2021). A site's number counts its element's sites in the structure's order.", "The gradients are those of the magnetic state, whose order, uneven filling of the orbitals or slight distortion can give a site a gradient or an asymmetry that the structure's symmetry forbids. Where it makes a site's atoms differ, the largest is given. An NQR line leaves out the hyperfine field of that order, which would split it.", "The remaining notes are on the crystal's structure and ground state.", "r²SCAN puts the magnetic metals Cr, Fe and Co too low in energy beside many of their compounds, so one that has been made can seem unstable, most of all where that element is among its competing phases."], "caution": "Some of these results are doubtful; see the notes after them.", "structure": {"cell": {"a": 6.943, "b": 14.843, "c": 5.538, "beta": 122.73}, "sites": [["Sc", "2a", 0, 0, 0], ["Sc", "2a", 0.4646, 0, 0.6459], ["Sc", "4b", -0.0056, 0.1107, 0.485], ["Sc", "4b", 0.2278, 0.3071, 0.787], ["Sc", "4b", 0.4657, 0.114, 0.123], ["Co", "2a", 0.7205, 0, 0.4917], ["Ag", "4b", 0.2214, 0.2126, 0.2876]], "relaxed_in": "r²SCAN", "starting_structure": "a calculated one from the Alexandria database"}, "values": {"sites": {"Sc1": {"Vzz_1e21_V_per_m2": 1.74, "asymmetry": 0.79, "Vzz_axis": "at 87° to its shortest bond (to Co)", "isotope": "45Sc", "quadrupole_coupling_size_MHz": 9.25, "highest_NQR_line_MHz": 1.85}, "Sc2": {"Vzz_1e21_V_per_m2": -1.99, "asymmetry": 0.9, "Vzz_axis": "along a", "isotope": "45Sc", "quadrupole_coupling_size_MHz": 10.6, "highest_NQR_line_MHz": 2.07}, "Sc3": {"Vzz_1e21_V_per_m2": -3.2, "asymmetry": 0.97, "isotope": "45Sc", "quadrupole_coupling_size_MHz": 17.0, "highest_NQR_line_MHz": 3.27}, "Sc4": {"Vzz_1e21_V_per_m2": -1.17, "asymmetry": 0.34, "Vzz_axis": "at 53° to its shortest bond (to Ag)", "isotope": "45Sc", "quadrupole_coupling_size_MHz": 6.21, "highest_NQR_line_MHz": 1.31}, "Sc5": {"Vzz_1e21_V_per_m2": -1.23, "asymmetry": 0.69, "Vzz_axis": "at 16° to its shortest bond (to Co)", "isotope": "45Sc", "quadrupole_coupling_size_MHz": 6.54, "highest_NQR_line_MHz": 1.33}, "Co": {"Vzz_1e21_V_per_m2": -9.13, "asymmetry": 0.58, "isotope": "59Co", "quadrupole_coupling_size_MHz": 92.7, "highest_NQR_line_MHz": 19.2}, "Ag": {"Vzz_1e21_V_per_m2": 6.41, "asymmetry": 0.46}}}, "ground_state": {"method": "r²SCAN", "program": "dft", "energy_above_hull_meV_per_atom": 91, "magnetic_order": "ferromagnetic", "kind_of_order_is_decided_in_this_method": false}, "notes_on_the_results": {"notes": ["At Co and Ag, a coarser mesh of k-points may change the gradient by up to a quarter, or by 0.04 × 10²¹ V/m² where it is small.", "Where the asymmetry is near 1, Vzz's sign and axis say little.", "The remaining notes are on the crystal's structure and ground state.", "The magnetic order is undecided, since a rougher run with opposed spins, which are slight within the atomic spheres, ended near or below parallel spins and wasn't followed up. DFT often gives a metal weak moments that the real one lacks, so this one's may not be real."]}, "run_times": {"this_property": ["r²SCAN single point with electric field gradients, 2 runs (11 atoms, spin-polarised): 2.8 min (384 k-points) and 6.0 min (825 k-points) on 16 vCPUs (Intel Xeon)."]}}